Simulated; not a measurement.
{"formula": "SrNiPuS3", "space_group": "Cmcm", "property": "electric field gradients and quadrupole couplings", "method": {"name": "r²SCAN", "program": "our DFT code", "known_error": "In our tests on 74 crystals, none a known magnet or with a U, 83 quadrupole couplings lay typically 10% from the measured ones, but small ones can be far off, and in four salts with nearly degenerate d orbitals Fe's Mössbauer splittings were mostly 1.6 to 3 times too large."}, "notes": ["The gradients are for atoms at rest. Vzz is the tensor's principal value of largest size. A coupling is the size of eQVzz/h, for the isotope's tabulated quadrupole moment Q (Stone, IAEA, INDC(NDS)-0833, 2021). A site's number counts its element's sites in the structure's order.", "Spin–orbit coupling is left out, which can move the gradients at and beside Pu. In our tests it moved some heavy elements' by next to nothing, and Bi's in Bi₂Se₃ by over half.", "The gradient at Ni is less sure than the known error says. In our repeats of gradients over 0.3 × 10²¹ V/m² that passed our other checks, our DFT code's and VASP's sizes differed by over a quarter at 17 of 48 sites of Ni and 12 of 44 of Ir, against 4% of all others.", "The gradients are those of the magnetic state, whose order, uneven filling of the orbitals or slight distortion can give a site a gradient or an asymmetry that the structure's symmetry forbids. Where it makes a site's atoms differ, the largest is given. An NQR line leaves out the hyperfine field of that order, which would split it.", "The remaining notes are on the crystal's structure and ground state.", "A partly filled 5f shell has several states in r²SCAN, and a calculation can end in one that is up to 0.1 eV per atom above the lowest, with another gap and another ranking of the magnetic orders. In our tests, r²SCAN's volumes for metals with moments on plutonium ran from 6% too small to 10% too large.", "The ground state's moments on plutonium are the spins alone, without the orbital moments that spin–orbit coupling brings. The real moments on plutonium, and their order, may be quite different, and in many such metals they vanish.", "DFT can miss strong correlation in the 5f bands of plutonium, so the real states at the Fermi level may be quite different.", "Without a U, r²SCAN can turn an insulating sulfide or selenide with moments into a metal, as r²SCAN did GaV₄S₈ in our tests, though most such metals had no gap in HSE06 either.", "r²SCAN can give a metal moments that are too large, or that the real one lacks, and can choose the wrong order."], "caution": "Some of these results are doubtful; see the notes after them.", "values": {"sites": {"Sr": {"Vzz_1e21_V_per_m2": 3.07, "asymmetry": 0.4, "isotope": "87Sr", "quadrupole_coupling_size_MHz": 22.6, "highest_NQR_line_MHz": 3.72}, "Ni": {"Vzz_1e21_V_per_m2": -2.56, "asymmetry": 0.62, "isotope": "61Ni", "quadrupole_coupling_size_MHz": 10.0, "highest_NQR_line_MHz": 5.32}, "Pu": {"Vzz_1e21_V_per_m2": null}, "S1": {"Vzz_1e21_V_per_m2": 4.81, "asymmetry": 0.73, "Vzz_axis": "along a", "isotope": "33S", "quadrupole_coupling_size_MHz": 8.07, "highest_NQR_line_MHz": 4.38}, "S2": {"Vzz_1e21_V_per_m2": 4.47, "asymmetry": 0.05, "Vzz_axis": "towards a neighbouring Ni", "isotope": "33S", "quadrupole_coupling_size_MHz": 7.5, "highest_NQR_line_MHz": 3.75}}}, "structure": {"cell": {"a": 3.9, "b": 13.014, "c": 10.184}, "sites": [["Sr", "4c", 0, 0.2555, 0.25], ["Ni", "4c", 0, 0.5261, 0.25], ["Pu", "4a", 0, 0, 0], ["S", "4c", 0, 0.9288, 0.25], ["S", "8f", 0, 0.3628, 0.5766]], "relaxed_in": "r²SCAN", "starting_structure": "a calculated one from the Alexandria database"}, "ground_state": {"method": "r²SCAN", "program": "our DFT code", "energy_above_hull_meV_per_atom": 20, "magnetic_order": "ferrimagnetic", "kind_of_order_is_decided_in_this_method": false}, "notes_on_the_results": {"notes": ["In 10²¹ V/m², Vzz comes out as +6.61 (asymmetry 0.45) at Pu. That isn't given as a value, since the f shell may be partly filled, and this calculation can't be relied on for which of its orbitals are filled.", "By Löwdin's projections, S1's p orbital along the axis of Vzz holds 1.51 electrons, and the two across it 1.56 each on average; S2's p orbital along the axis of Vzz holds 1.52 electrons, and the two across it 1.56 each on average. These counts move charge from anions to cations, so they compare only between sites with like neighbours, and to about 0.03 electron. In our tests an imbalance of under 0.2 electron followed the gradient poorly.", "At Sr and Ni, a coarser mesh of k-points may change the gradient by up to a quarter, or by 0.04 × 10²¹ V/m² where it is small.", "The remaining notes are on the crystal's structure and ground state.", "The magnetic order is undecided, since the lowest states are too close to rank with confidence."]}, "run_times": {"this_property": ["Our DFT code, r²SCAN single point with electric field gradients, 2 runs (12 atoms, spin-polarised): 59 s (432 k-points) and 64 s (800 k-points) on 16 vCPUs (AMD EPYC).", "Our DFT code, r²SCAN single point (12 atoms, 432 k-points, spin-polarised): 2.9 min on 16 vCPUs (Intel Xeon).", "Together these used 79 vCPU-minutes."]}}